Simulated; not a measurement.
{"formula": "Cd2(SO4)(OH)2", "space_group": "C2/c", "property": "spin–orbit splittings at the band edges", "method": {"name": "r²SCAN with spin–orbit coupling", "program": "dft", "known_error": "In our tests on 11 semiconductors with no atom heavier than tellurium, r²SCAN's split-off energies were typically 5% under the measured ones (in Carrier and Wei, arXiv:cond-mat/0403409), while its gaps are usually too narrow, and its spin splittings have had only one test against measurement (Sakano et al., arXiv:1205.3005)."}, "notes": ["The bands, and so the gap, were made self-consistent with spin–orbit coupling, with no atom moved.", "The crystal has an inversion, which with time reversal keeps every level twofold, so no band's spins are split.", "Coordinates of k are in the reciprocal axes of the conventional cell.", "The remaining notes are on the crystal's structure and ground state.", "The gap in r²SCAN is typically 20 to 30% too narrow, by our tests."], "values": {"r²SCAN_gap_without_the_coupling_eV": 3.37, "r²SCAN_gap_with_the_coupling_eV": 3.37, "valence_top_at": "near k = (0.87, 0, −0.5)", "conduction_bottom_at": "Γ", "valence_spin_splitting_meV": 0, "valence_spin_splitting_coefficient_α_eV_Å": 0, "conduction_spin_splitting_meV": 0, "conduction_spin_splitting_coefficient_α_eV_Å": 0}, "structure": {"cell": {"a": 11.602, "b": 7.753, "c": 6.485, "beta": 116.74}, "sites": [["Cd", "8f", 0.2487, 0.0974, 0.1866], ["H", "8f", 0.0904, 0.1398, 0.6931], ["S", "4e", 0, 0.3132, 0.25], ["O", "8f", 0.0417, 0.2056, 0.108], ["O", "8f", 0.1093, 0.4248, 0.4058], ["O", "8f", 0.1816, 0.1335, 0.7995]], "relaxed_in": "r²SCAN", "starting_structure": "a calculated one from the Materials Project"}, "ground_state": {"method": "r²SCAN", "program": "dft", "energy_above_hull_meV_per_atom": 0, "magnetic_order": "none"}, "notes_on_the_results": {"notes": ["Without the coupling, neither edge is a threefold level that lies clear of the other bands, so no split-off energy is given."]}, "run_times": {"this_property": ["r²SCAN+SOC single point with band energies (22 atoms, 36 k-points, with a search for the band edges over many further k-points): 16 s on 16 vCPUs (AMD EPYC)."]}}